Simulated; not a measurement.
{"formula": "CuAl(SO4)2", "space_group": "C2/m", "property": "Seebeck coefficient against doping and temperature", "of": {"carriers": "holes"}, "method": {"name": "Boltzmann equation at a constant relaxation time, on HSE06's bands with spin–orbit coupling, as our own script fitted them to its levels and r²SCAN's", "program": "Our DFT code and BoltzTraP2 26.3.1", "known_error": "In our only tests with gaps over 1 eV in r²SCAN, on three oxides and TiCoSb, whose gaps reach 2.2 eV, it fell short of all 14 measured coefficients, typically by a third."}, "notes": ["BoltzTraP2 interpolated the bands from 159 k-points that symmetry leaves distinct, and misses further points near the edges by about 1 meV.", "Each mass is that of one parabolic band with as many holes and the same conductivity or Seebeck coefficient.", "The values without an axis are for grains of all orientations side by side. In so low a symmetry the axes are the conductivity's principal ones, which are found anew at each doping and temperature.", "While one sign of carrier conducts, the coefficient depends on how the relaxation time changes with energy, and not on its length. The second set of values has scattering in proportion to the density of states, which in doped crystals missed measurements by more, nearly always falling short, and sometimes had the wrong sign.", "Doping only moves the Fermi level in the static crystal's bands, which is crude at 10²¹ per cm³. Phonon drag and polarons are left out, and whether the crystal can be so doped or so heated isn't calculated.", "The remaining notes are on the crystal's structure and ground state.", "r²SCAN binds monovalent Cu in oxides too weakly against divalent Cu and the metal, by about 0.1 eV for each Cu atom in our test against measurement. So it makes Cu₂O unstable against CuO and Cu, though the real one is stable.", "r²SCAN puts Cu's and Ag's filled d levels too high, so such a compound's gap is typically 0.8 to 1.5 eV too narrow, and can close."], "caution": "Some of these results are doubtful; see the notes after them.", "structure": {"cell": {"a": 8.053, "b": 5.039, "c": 7.517, "beta": 100.28}, "sites": [["Cu", "2a", 0, 0, 0], ["Al", "2c", 0, 0, 0.5], ["S", "4i", 0.3196, 0, 0.2966], ["O", "4i", 0.2119, 0, 0.4353], ["O", "4i", 0.2252, 0, 0.1123], ["O", "8j", 0.0706, 0.262, 0.6786]], "relaxed_in": "r²SCAN", "starting_structure": "a calculated one, made by putting other elements into a structure from the Materials Project or the Crystallography Open Database and relaxing it with the learned potential PET-OMat"}, "values": {"net_doping_per_cm3": [1e+18, 1e+19, 1e+20, 1e+21], "seebeck_coefficient_microvolt_per_K": {"300 K": [801, 602, 404, 202], "600 K": [816, 618, 419, 216], "900 K": [819, 621, 422, 218]}, "seebeck_coefficient_with_scattering_by_density_of_states_microvolt_per_K": {"300 K": [794, 596, 398, 201], "600 K": [821, 622, 424, 221], "900 K": [824, 626, 427, 224]}, "seebeck_coefficient_by_axis_microvolt_per_K": {"best conducting": {"300 K": [809, 611, 412, 210], "600 K": [820, 621, 422, 219], "900 K": [821, 623, 424, 220]}, "second": {"300 K": [772, 574, 375, 173], "600 K": [799, 600, 402, 199], "900 K": [809, 611, 412, 209]}, "third": {"300 K": [820, 622, 423, 222], "600 K": [828, 629, 430, 226], "900 K": [825, 627, 428, 223]}}, "conductivity_over_relaxation_time_1e18_per_ohm_m_s": {"300 K": [0.0016, 0.016, 0.16, 1.5], "600 K": [0.001, 0.01, 0.1, 0.95], "900 K": [0.00073, 0.0073, 0.072, 0.68]}, "conductivity_over_relaxation_time_by_axis_1e18_per_ohm_m_s": {"best conducting": {"300 K": [0.003, 0.03, 0.3, 2.9], "600 K": [0.002, 0.02, 0.2, 1.9], "900 K": [0.0014, 0.014, 0.14, 1.3]}, "second": {"300 K": [0.0013, 0.013, 0.13, 1.1], "600 K": [0.00067, 0.0067, 0.067, 0.61], "900 K": [0.00045, 0.0045, 0.045, 0.41]}, "third": {"300 K": [0.00058, 0.0058, 0.058, 0.56], "600 K": [0.00041, 0.0041, 0.041, 0.39], "900 K": [0.00031, 0.0031, 0.03, 0.29]}}, "fermi_level_below_the_valence_band_top_eV": {"300 K": [-0.2, -0.14, -0.08, -0.01], "600 K": [-0.43, -0.31, -0.19, -0.07], "900 K": [-0.67, -0.5, -0.32, -0.13]}, "conductivity_mass_in_electron_masses": {"300 K": [17, 17, 17, 19], "600 K": [28, 28, 28, 30], "900 K": [39, 39, 39, 42]}, "seebeck_mass_in_electron_masses": {"300 K": [11, 11, 11, 9.8], "600 K": [6.1, 6.1, 6.0, 5.5], "900 K": [4.2, 4.2, 4.1, 3.7]}, "highest_power_factor_over_relaxation_time_1e10_W_per_m_K2_s": {"300 K": 6.2, "600 K": 4.4, "900 K": 3.2}, "doping_at_that_power_factor_per_cm3": {"300 K": 1e+21, "600 K": 1e+21, "900 K": 1e+21}, "seebeck_coefficient_at_that_power_factor_microvolt_per_K": {"300 K": 202, "600 K": 216, "900 K": 218}, "gap_of_these_bands_eV": 4.83}, "ground_state": {"method": "r²SCAN", "program": "our DFT code", "energy_above_hull_meV_per_atom": 44, "magnetic_order": "none"}, "repeats": [{"of": "Boltzmann transport at a constant relaxation time", "report": ["VASP repeated HSE06, without spin–orbit coupling and on a coarser k-mesh, at 55 of the fit's k-points, chiefly those near the carriers' band edges. Its levels near the edges there differ from our DFT code's by up to 39 meV, and the fit was made again with those differences added. What the finer mesh and the coupling do to the bands is still our DFT code's, and is unchecked. The interpolation, the sums and what is assumed of the scattering are the same for both codes.", "The bands then have a gap of 4.79 eV.", "At the same dopings, the Seebeck coefficients in μV/K are 800, 602, 403 and 202 at 300 K; 816, 618, 419 and 216 at 600 K; 819, 621, 422 and 218 at 900 K.", "The doped conductivities over the relaxation time, in 10¹⁸/(Ω m s), are 0.0017, 0.017, 0.16 and 1.5 at 300 K; 0.001, 0.01, 0.1 and 0.97 at 600 K; 0.00074, 0.0074, 0.073 and 0.69 at 900 K."], "run_times": {"this_calculation": ["Our DFT code, HSE06 single point with band energies, 10 runs (12 atoms, 18 k-points): from 6 s (bands at 6 k-points) to 22 s (bands at 5 k-points) on 16 vCPUs, summing to 2.3 min.", "BoltzTraP2, band interpolation and Boltzmann transport (12 atoms, 6 bands, 159 irreducible k-points): 5 s on 4 vCPUs (AMD EPYC).", "BoltzTraP2, band interpolation and search for valleys (12 atoms, 6 bands, 159 irreducible k-points): 3 s on 4 vCPUs (AMD EPYC)."]}}], "notes_on_the_results": {"notes": ["The holes are so heavy that they may hop rather than move in bands, which the calculation assumes.", "The bands are r²SCAN's, corrected by a fit to HSE06's own levels at 55 k-points. Near the edges the fit misses a point that is left out of it by about 1 meV, on average.", "The bands have a gap of 4.83 eV, against a gap of 3.22 eV in r²SCAN with spin–orbit coupling.", "Within 0.3 eV of their top, the valence bands have maxima at the zone-boundary point k = (0.5, 0.5, −0.5) (one valley). Here k is in the reciprocal axes of the conventional cell. Valleys with a barrier of under 15 meV between them count as one.", "The highest power factor is sought among the dopings of 10¹⁷ to 10²¹ per cm³ that give the coefficient the carriers' own sign, and leave the Fermi level within 0.5 eV of the gap. At 300, 600 and 900 K it is still rising at one of those limits."]}, "run_times": {"this_property": ["Our DFT code, r²SCAN+SOC single point with band energies, 6 runs (12 atoms, 64 k-points): from 10 s (bands at 4 k-points) to 27 s (bands at 88 k-points) on 16 vCPUs (Intel Xeon), summing to 95 s.", "Our DFT code, HSE06+SOC single point with band energies, 2 runs (12 atoms, 30 k-points, light settings): 64 s (bands at 19 k-points) and 78 s (bands at 24 k-points) on 16 vCPUs (Intel Xeon).", "BoltzTraP2, band interpolation and Boltzmann transport (12 atoms, 6 bands, 159 irreducible k-points): 8 s on 4 vCPUs (AMD EPYC).", "BoltzTraP2, band interpolation and search for valleys (12 atoms, 6 bands, 159 irreducible k-points): 3 s on 4 vCPUs (AMD EPYC)."]}}